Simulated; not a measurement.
{"film": "amorphous InGaZnO₄", "defect": "an oxygen vacancy", "method": "Plane-wave PAW DFT in VASP 6.6.1, with the potentials In_d, Ga_d_GW, Zn, O and H, at 450 eV, in a periodic amorphous cell of about 72 metal atoms, made self-consistent at the one k-point (¼, ¼, ¼). Each run begins with a rough one in PBEsol, which in a charged cell gives a BRMIX warning, as it starts from neutral atoms. Every run is a single point at a structure that r²SCAN relaxed in our DFT code, in a cell that a learned potential had quenched. A defect's structure is a minimum from a search about one site. It needn't be the lowest there, nor its charge the stable one. The cell has one defect for about 100 O, and a uniform background cancels any charge. Its O are matched to the perfect film's by the least movement, which also names any vacant site, and a distance from the defect is from the nearest of that site and its H. r²SCAN and LAK are meta-GGAs, and HSE06 is a screened hybrid. A shift is a core electron's binding energy, as XPS sees it, less its element's mean in the perfect cell. An initial-state shift has no hole, and is that of the depth of r²SCAN's 1s level, for the metals too. A shift with the hole comes from the cost in total energy of taking an electron from one atom's O 1s, In 3d, Ga 2p or Zn 2p shell and out of the cell, while the valence electrons relax, without spin, and the atoms and the other core electrons are held. That cost less the 1s level's depth is set against its mean over eight O, or two atoms of that metal, drawn at random from the perfect cell, and the difference is added to the initial-state shift. A defect's cell is aligned with the perfect one on the levels of the half of the atoms that lie furthest from the defect. The atoms described are any hydroxyl's O, the nearest metal to any H on metal and, where electrons are trapped, the nearby metal or pair of metals whose spheres gain most s electrons in r²SCAN. Beside an H, those must also match the metals that hold the electrons in our DFT code. If that leaves no O or no metal, the most changed one is added, which is that within 4 Å whose 1s level the defect moves most, up or down. In, Ga and Zn count as bonded to O within 2.65, 2.35 and 2.5 Å, and to H within 2.45, 2.2 and 2.25, and H to O within 1.3.", "film's_making": "The film is modelled by 8 cubic, periodic and stoichiometric cells of 168 atoms, with no surface and no hydrogen of their own. A learned potential cooled each from a melt, at 10 K/ps from 1,900 to 700 K, at no pressure. r²SCAN relaxed the cells to zero pressure, though a cube keeps a shear stress of about 1 GPa, and aged them: it put a vacancy (neutral, and +2) or a proton at each O, or a hydride beside each metal atom, relaxed, undid that and relaxed again, and kept any form that was over 0.04 eV lower with no O–O or metal–metal bond. A wider search can still find lower ones. A sputtered or ALD film isn't made so, and its structure may differ.", "known_errors": "An initial-state shift can have the wrong sign beside a defect: in our first 450 or so defects, r²SCAN's hole added 0.4 to 1.0 eV at a hydroxyl, and took 0.3 to 1.0 eV from a metal with trapped electrons, 0.2 ± 0.1 from a hydride's metal and 0.1 ± 0.2 from an O beside a vacancy. Beside a charged defect that was alone, with no free carriers, the shifts would be roughly 0.2 eV higher for each positive charge and lower for each negative one, which can be 100% of them, and that isn't added. The few drawn atoms leave the zero of the shifts with a hole unsure by about 0.04 eV, or 8% of a shift of 0.5 eV. In five defects' cells, a cutoff of 600 eV or four k-points moved r²SCAN's shifts by at most 0.01 eV, or 2% of their mean size. Between gases, such shifts were within about 5% of those of PySCF with all electrons, though each metal had only two or three gases. No larger cell was tried, and no second code has repeated a film.", "lab_check": "Against hydroxyls' measured O 1s shifts in eight crystalline hydroxides and oxyhydroxides, r²SCAN's were 14% (0.16 eV) off on average, mostly too small, which passes our bar of 25%. LAK's and HSE06's were 12% off. In amorphous InGaZnO₄, ZnGa₂O₄ and ZnAl₂O₄, seven separations of O 1s from a metal's line, less the same in that metal's own oxide, were 92% (0.23 eV) off in r²SCAN, which misses that bar, though the sources themselves scatter by 0.1 to 0.3 eV. The shifts of metal–metal bonds in GaSe and InSe had the right sign and were 33% too small, but are too few for a test. No shift at a vacancy or a hydride was checked.", "series": "XPS shifts: oxygen vacancies in amorphous InGaZnO₄", "cell": {"name": "cell 6, site 73", "atoms_with_no_defect": "In24 Ga24 Zn24 O96", "side_Å": 12.75, "film's_density_g/cm³": 5.84}, "charge": "+2", "metals_about_the_vacant_site_in_the_perfect_film": "In3Ga", "atoms_within_4_Å_of_the_defect_or_described_below,_by_their_numbers_in_this_cell,_xyz_in_Å": "the vacant site: 0.00 0.00 0.00; O 154: 1.87 0.73 -0.31; Ga 32: -1.99 -0.08 0.89; In 12: 1.74 -1.32 -0.04; In 0: 0.26 2.23 -0.59; O 163: -1.65 1.63 0.30; O 157: -2.28 -0.65 -0.90; In 9: -0.69 -0.66 -2.42; O 138: -0.34 1.33 -2.43; O 152: 1.18 -1.56 -2.11; O 133: -1.33 -0.89 2.39; O 116: 1.75 -1.19 2.07; O 149: 0.55 -3.10 0.27; Ga 41: 0.19 -1.74 2.97; O 110: 0.76 1.87 2.98; O 93: 1.95 3.19 0.20; Zn 65: -3.28 1.25 -1.39; O 144: -1.38 -2.72 -2.31; Ga 24: 3.40 1.86 -0.64; Ga 30: -2.87 -2.45 -1.24", "atoms": [{"line": "O 1s of atom 157", "is": "the most changed O within 4 Å", "neighbours_(and_how_many_O_each_metal_has)": "Ga at 1.89 Å (4 O), Ga at 1.92 Å (4 O), In at 2.20 Å (5 O), Zn at 2.20 Å (5 O)", "from_the_defect_Å": 2.54, "in_the_perfect_film": "Ga at 1.88 Å (4 O), Ga at 2.01 Å (5 O), Zn at 2.08 Å (5 O), In at 2.19 Å (6 O)", "moved_from_there_Å": 0.19, "initial-state_shift_in_r²SCAN_eV": 1.29, "of_which_the_change_from_the_perfect_film_eV": 0.76, "shift_with_the_hole_eV": {"r²SCAN": 1.25, "LAK": 1.27, "HSE06": 1.31}}, {"line": "Ga 2p of atom 32", "is": "the most changed metal within 4 Å", "neighbours": "O at 1.83, 1.83, 1.84 and 1.89 Å; nearest metal Zn at 2.94 Å", "from_the_defect_Å": 2.18, "in_the_perfect_film": "O at 1.91, 1.93, 1.93, 1.94 and 2.01 Å; nearest metal Zn at 3.00 Å", "moved_from_there_Å": 0.28, "initial-state_shift_in_r²SCAN_eV": 0.81, "of_which_the_change_from_the_perfect_film_eV": 0.49, "shift_with_the_hole_eV": {"r²SCAN": 0.85, "LAK": 0.82, "HSE06": 0.91}}], "other_atoms_within_4_Å": {"columns": "the atom (and its neighbours), its distance from the defect in Å, its initial-state shift in r²SCAN, and the change in that from the perfect film, in eV", "rows": ["O 154 (In2Ga, was In2GaZn) 2.03 -0.35 0.13", "In 12 (5 O, was 6 O) 2.19 -0.08 0.34", "In 0 (5 O, was 6 O) 2.32 0.31 -0.04", "O 163 (InGaZn2) 2.34 0.88 0.52", "In 9 (5 O, was 6 O) 2.60 0.52 0.49", "O 138 (In3) 2.80 0.08 0.36", "O 152 (In3Ga) 2.88 0.03 0.21", "O 133 (InGa2) 2.88 0.73 0.43", "O 116 (In2GaZn) 2.96 0.54 0.16", "O 149 (In3) 3.16 -0.28 0.28", "Ga 41 (4 O) 3.45 0.00 0.09", "O 110 (In2Zn) 3.60 -0.42 -0.01", "O 93 (In2GaZn) 3.75 -0.35 -0.30", "Zn 65 (5 O) 3.78 0.60 0.43", "O 144 (In3Ga) 3.83 0.61 0.24", "Ga 24 (5 O) 3.93 -0.17 0.01", "Ga 30 (4 O) 3.97 0.33 0.17"]}, "initial-state_shifts_in_r²SCAN_of_the_cell's_95_O": {"mean_change_from_the_perfect_film_of_the_11_within_4_Å_eV": 0.25, "greatest_eV": {"here": 1.29, "at_the_same_sites_in_the_perfect_film": 0.78}, "number_over_+0.8_eV": {"here": 2, "at_the_same_sites_in_the_perfect_film": 0}}, "rough_addition_to_the_shifts_beside_the_defect_if_it_were_alone,_with_no_background_or_free_carriers,_as_a_point_charge_in_the_film's_calculated_static_permittivity_eV": 0.4, "mean_seconds_for_one_hole_on_16_vCPUs,_with_the_last_two_starting_from_r²SCAN's_orbitals": {"the start in PBEsol": 222, "r²SCAN": 393, "LAK": 448, "HSE06": 2608}, "run_times": ["r²SCAN ground state, with core levels and field gradients, in VASP, 2 runs (167 to 168 atoms): 497 to 796 s each on 16 vCPUs (Intel Xeon).", "single points with a core hole in r²SCAN, then LAK, then HSE06, in VASP, 2 runs (167 atoms): 3,425 to 3,919 s each on 16 vCPUs (AMD EPYC, Intel Xeon).", "LAK ground state, with core levels and field gradients, in VASP (167 atoms): 966 s on 16 vCPUs (AMD EPYC).", "HSE06 ground state, with core levels and field gradients, in VASP (167 atoms): 2,843 s on 16 vCPUs (Intel Xeon)."]}